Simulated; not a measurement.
{"formula": "BaLaFeTiO6", "space_group": "F-43m", "property": "orbital make-up of the electronic states", "method": {"name": "r²SCAN+U (U = 2.5 eV on Fe and 1.4 eV on Ti), with Löwdin's projections of the states", "program": "our DFT code", "known_error": "In our tests on eleven compounds of Cr to Ni, VASP's U, which acts on other orbitals than our DFT code's, gave the d states 1 to 9 points more of the valence edge, in one made the lowest empty state another band's, and moved the d states' centre up by up to 0.4 eV and the anion's p down by up to 0.6 in the five where those were compared, while another choice of orbitals often changes a share by 10 to 60% of itself."}, "notes": ["Our DFT code projects the states on free atoms' orbitals, made orthogonal by Löwdin's method, and our own script averages over energy, so counts and shares are approximate.", "A shell's centre is the mean energy of the middle 80% of its filled states, over all its element's atoms, and its marks are the means around their 10% and 90% points. Its count includes its share of the bonds, so a formally empty shell has one too.", "What a shell has below the lowest energy that is counted, as in the 2s bands of N, O and F, is left out, so its count can be short.", "Energies are from the valence-band top, and states are counted down to −12 eV, or −17 for Ba 5p. A shell may have gaps between its marks, so its centre is a mean and needn't be a level. Weight in a distant band can pull a mark far out, and the centre too.", "The U lowers the filled states of the shell that it acts on and raises the empty ones, so these figures depend on its size.", "The shares of the highest filled and the lowest empty state are means over any states that are degenerate with them. Those within 0.3 eV can differ, since a flatter band nearby can outweigh that state.", "The rest of the states lies in shells that aren't named, such as most elements' outer s, or in no orbital, as between the atoms. Most metals' empty p shells aren't projected on, so their neighbours' counts and shares take in part of that weight.", "The empty d shell of Ba is projected on for the shares, and not for the counts.", "The d shells of Ba and La are wide enough to take in part of the neighbours' states, so their weight in the filled states can be too high.", "The f shell of La is empty in the free atom, so its count is mixed in from other states, and its weight in the filled states depends much on the projection.", "r²SCAN puts the empty f levels of La too low, so their share of the lowest empty states can be too high.", "These states are calculated without spin–orbit coupling, which would split Ba 5p.", "The remaining notes are on the crystal's structure and ground state.", "In our tests on oxides, the gap in r²SCAN with a U missed measured ones by 0.5 eV on average, and was about as often too wide as too narrow.", "r²SCAN+U can choose the wrong magnetic order, or give one to a crystal that really has none."], "values": {"filled_shells": {"Ba 5p": {"electrons_per_atom": 5.9, "centre_eV": -10.14, "lower_mark_eV": -10.4, "upper_mark_eV": -7.7}, "La 5d": {"electrons_per_atom": 1.1, "centre_eV": -2.79, "lower_mark_eV": -4.9, "upper_mark_eV": -1.4}, "La 4f": {"electrons_per_atom": 0.2, "centre_eV": -1.84, "lower_mark_eV": -3.8, "upper_mark_eV": -0.7}, "Fe 3d": {"electrons_per_atom": 5.6, "centre_eV": -5.53, "lower_mark_eV": -6.5, "upper_mark_eV": -1.6}, "Ti 3d": {"electrons_per_atom": 1.9, "centre_eV": -3.27, "lower_mark_eV": -4.9, "upper_mark_eV": -1.4}, "O 2p": {"electrons_per_atom": 5.1, "centre_eV": -2.27, "lower_mark_eV": -4.5, "upper_mark_eV": -0.6}}, "shares_within_0.3_eV_of_the_valence_band_top_percent": {"O 2p": 78, "Fe 3d": 15, "Ti 3d": 3, "the rest": 4}, "shares_within_0.3_eV_of_the_conduction_band_bottom_percent": {"Fe 3d": 68, "Ti 3d": 19, "O 2p": 6, "La 4f": 3, "La 5d": 2, "Ba 5d": 1, "the rest": 1}, "shares_of_the_highest_filled_state_percent": {"O 2p": 85, "Fe 3d": 10, "Ti 3d": 2, "the rest": 3}, "shares_of_the_lowest_empty_state_percent": {"Fe 3d": 66, "Ti 3d": 22, "La 5d": 4, "O 2p": 4, "Ba 5d": 1, "La 4f": 1, "the rest": 1}}, "structure": {"cell": {"a": 7.931}, "sites": [["Ba", "4a", 0, 0, 0], ["La", "4b", 0.5, 0.5, 0.5], ["Fe", "4c", 0.25, 0.25, 0.25], ["Ti", "4d", 0.75, 0.75, 0.75], ["O", "24g", 0.5034, 0.25, 0.25]], "relaxed_in": "r²SCAN+U (U = 2.5 eV on Fe and 1.4 eV on Ti)", "starting_structure": "a calculated one from the Materials Project"}, "ground_state": {"method": "r²SCAN+U", "program": "our DFT code", "energy_above_hull_meV_per_atom": 51, "magnetic_order": "antiferromagnetic"}, "notes_on_the_results": {"notes": ["The highest energy at which Ba 5p holds most of the states is −9.75 eV, and the next band begins 3.15 eV above that."]}, "run_times": {"this_property": ["Our DFT code, r²SCAN+U single point with density of states, 2 runs (20 atoms, 6×6×6 k-mesh, 12×12×12 k-mesh for the density of states, spin-polarised): 2.0 to 2.1 min each on 16 vCPUs (AMD EPYC).", "Of these, the runs added for the analysis of the shells (methods run: r²SCAN+U) used 34 vCPU-minutes.", "Of these, the runs added for the analysis of the band edges (methods run: r²SCAN+U) used 32 vCPU-minutes.", "A calculation may also rest on runs that weren't added for it."]}}